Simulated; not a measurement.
{"formula": "Ni5PdSe8", "space_group": "F-43m", "property": "band gap", "method": {"name": "HSE06, without phonons or spin–orbit coupling", "program": "dft", "known_error": "In our tests HSE06 left no gap in two magnets that are measured to have one of about 1 eV or more."}, "notes": ["The calculation keeps the crystal's symmetry, so it could miss a gap that needs orbitals or charges to order, or atoms to pair.", "The remaining notes are on the crystal's structure and ground state.", "Without a U, r²SCAN can turn an insulating sulfide or selenide with moments into a metal, as r²SCAN did GaV₄S₈ in our tests, though most such metals had no gap in HSE06 either."], "caution": "Some of these results are doubtful; see the notes after them.", "structure": {"cell": {"a": 10.059}, "sites": [["Ni", "4a", 0, 0, 0], ["Ni", "16e", 0.6253, 0.6253, 0.6253], ["Pd", "4c", 0.25, 0.25, 0.25], ["Se", "16e", 0.3886, 0.3886, 0.3886], ["Se", "16e", 0.8665, 0.8665, 0.8665]], "relaxed_in": "r²SCAN", "starting_structure": "a calculated one from the Alexandria database"}, "values": {"band_gap_eV": 0.0, "sizes_of_the_largest_moments_within_atomic_spheres_μB": {"Ni": 1.19, "Pd": 0.41, "Se": 0.14}}, "ground_state": {"method": "r²SCAN", "program": "dft", "energy_above_hull_meV_per_atom": 13, "band_gap_eV": 0.0, "magnetic_order": "ferrimagnetic"}, "notes_on_the_results": {"notes": ["Neither spin has a gap at the Fermi level in HSE06.", "HSE06's run for the gap ends with other moments than the ground state's: the net moment per formula unit goes from 0.93 to 0.54 μB and the moment on one Pd goes from 0.09 to 0.41 μB.", "The remaining notes are on the crystal's structure and ground state.", "DFT often gives a metal weak moments that the real one lacks, so this one's may not be real."]}, "run_times": {"this_property": ["HSE06 single point with band energies, 2 runs (14 atoms, 4×4×4 k-mesh, bands at 4 k-points, spin-polarised): 8.4 to 8.6 min each on 16 vCPUs (AMD EPYC).", "PBEsol+U single point, 6 runs (14 atoms, 2×2×2 k-mesh, spin-polarised): 7 to 33 s each on 4 vCPUs (AMD EPYC), summing to 91 s.", "PBEsol+U search for the lowest filling of the orbitals (14 atoms, 2×2×2 k-mesh, spin-polarised, light settings): 17 s on 4 vCPUs (AMD EPYC).", "Together these used 4.6 vCPU-hours."]}}